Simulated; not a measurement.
{"formula": "CaMo3O(PO4)3", "space_group": "P2_1/m", "property": "orbital make-up of the electronic states", "method": {"name": "r²SCAN+U (U = 2.7 eV on Mo), with Löwdin's projections of the states", "program": "our DFT code", "known_error": "In our tests on eleven compounds of Cr to Ni, VASP's U, which acts on other orbitals than our DFT code's, gave the d states 1 to 9 points more of the valence edge, in one made the lowest empty state another band's, and moved the d states' centre up by up to 0.4 eV and the anion's p down by up to 0.6 in the five where those were compared, while another choice of orbitals often changes a share by 10 to 60% of itself."}, "notes": ["Our DFT code projects the states on free atoms' orbitals, made orthogonal by Löwdin's method, and our own script averages over energy, so counts and shares are approximate.", "A shell's centre is the mean energy of the middle 80% of its filled states, over all its element's atoms, and its marks are the means around their 10% and 90% points. Its count includes its share of the bonds, so a formally empty shell has one too.", "What a shell has below the lowest energy that is counted, as in the 2s bands of N, O and F, is left out, so its count can be short.", "Energies are from the valence-band top, and states are counted down to −12 eV. A shell may have gaps between its marks, so its centre is a mean and needn't be a level. Weight in a distant band can pull a mark far out, and the centre too.", "The U lowers the filled states of the shell that it acts on and raises the empty ones, so these figures depend on its size.", "The shares of the highest filled and the lowest empty state are means over any states that are degenerate with them. Those within 0.3 eV can differ, since a flatter band nearby can outweigh that state.", "The rest of the states lies in shells that aren't named, such as most elements' outer s, or in no orbital, as between the atoms. Most metals' empty p shells aren't projected on, so their neighbours' counts and shares take in part of that weight.", "The empty d shell of Ca is projected on for the shares, and not for the counts.", "The d shell of Ca is wide enough to take in part of the neighbours' states, so its weight in the filled states can be too high.", "The remaining notes are on the crystal's structure and ground state.", "The gap in r²SCAN+U may be too narrow, but a U on Mo or W can also open a gap in a crystal that is really a metal.", "r²SCAN+U can choose the wrong magnetic order, or give one to a crystal that really has none."], "caution": "The crystal's structure or ground state is in some doubt; see the notes after the results.", "values": {"filled_shells": {"Mo 4d": {"electrons_per_atom": 4.0, "centre_eV": -3.41, "lower_mark_eV": -7.6, "upper_mark_eV": -0.8}, "P 3p": {"electrons_per_atom": 1.0, "centre_eV": -7.47, "lower_mark_eV": -8.6, "upper_mark_eV": -4.6}, "O 2p": {"electrons_per_atom": 5.0, "centre_eV": -5.18, "lower_mark_eV": -8.5, "upper_mark_eV": -2.7}}, "shares_within_0.3_eV_of_the_valence_band_top_percent": {"Mo 4d": 55, "O 2p": 41, "P 3p": 1, "the rest": 3}, "shares_within_0.3_eV_of_the_conduction_band_bottom_percent": {"Mo 4d": 67, "O 2p": 10, "P 3p": 2, "the rest": 22}, "shares_of_the_highest_filled_state_percent": {"Mo 4d": 55, "O 2p": 41, "P 3p": 1, "the rest": 3}, "shares_of_the_lowest_empty_state_percent": {"Mo 4d": 64, "O 2p": 7, "P 3p": 3, "the rest": 26}, "other_spins_edge_below_the_valence_band_top_eV": 0.37, "other_spins_edge_above_the_conduction_band_bottom_eV": 0.8, "top_and_bottom_have_opposite_spins": false}, "structure": {"cell": {"a": 7.51, "b": 6.612, "c": 10.638, "beta": 99.42}, "sites": [["Ca", "2e", 0.3452, 0.25, 0.8073], ["Mo", "2a", 0, 0, 0], ["Mo", "2e", 0.3515, 0.25, 0.2108], ["Mo", "2e", 0.7617, 0.25, 0.4397], ["P", "2e", 0.2186, 0.25, 0.4989], ["P", "2e", 0.6748, 0.25, 0.1094], ["P", "2e", 0.7465, 0.25, 0.7636], ["O", "2e", 0.0295, 0.25, 0.4189], ["O", "2e", 0.1084, 0.25, 0.102], ["O", "2e", 0.3614, 0.25, 0.41], ["O", "2e", 0.4822, 0.25, 0.0343], ["O", "2e", 0.6425, 0.25, 0.2506], ["O", "2e", 0.8165, 0.25, 0.6387], ["O", "2e", 0.9173, 0.25, 0.8711], ["O", "4f", 0.2262, 0.5526, 0.9085], ["O", "4f", 0.2511, 0.0675, 0.591], ["O", "4f", 0.3745, 0.5697, 0.2158]], "relaxed_in": "r²SCAN+U (U = 2.7 eV on Mo)", "starting_structure": "a calculated one from the Alexandria database"}, "ground_state": {"method": "r²SCAN+U", "program": "our DFT code", "energy_above_hull_meV_per_atom": 43, "magnetic_order": "ferrimagnetic", "kind_of_order_is_decided_in_this_method": false}, "notes_on_the_results": {"notes": ["The remaining notes are on the crystal's structure and ground state.", "The magnetic order is undecided, since the lowest states are too close to rank with confidence.", "The gap depends on the order: in r²SCAN+U and on the same k-points, another state, with opposed spins and no net moment, has a gap that is 0.23 eV wider.", "A U works against bonds between atoms of Mo or W, and favours moments in their place. In this crystal, atoms of Mo or W have moments, and their polyhedra share edges or faces. Not all such neighbours really bond. But if these do, their moments, their couplings and the gap may be false, and a form with shorter bonds may be more stable. An oxide may also seem much more stable than it is: of 36 with such moments, the U lowered the energy above the hull in 28, and by over 100 meV per atom in 11."]}, "run_times": {"this_property": ["Our DFT code, r²SCAN+U single point with density of states, 2 runs (40 atoms, 48 k-points, 432-point k-mesh for the density of states, spin-polarised): 2.6 to 11 min each on 16 vCPUs (AMD EPYC).", "Of these, the runs added for the analysis of the shells (methods run: r²SCAN+U) used 2.8 vCPU-hours.", "Of these, the runs added for the analysis of the band edges (methods run: r²SCAN+U) used 42 vCPU-minutes.", "A calculation may also rest on runs that weren't added for it."]}}